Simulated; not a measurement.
{"formula": "VRu2Ir", "space_group": "P1", "property": "surface energy and work function", "of": {"face": "(1 -1 0)", "terminations": ["VRu2Ir, with VRu2Ir at 2.12 Å beneath it as cut", "VRu2Ir, with VRu2Ir at 2.12 Å beneath it as cut"]}, "method": {"name": "r²SCAN on a slab", "program": "dft", "known_error": "In our r²SCAN tests, work functions were 0.2 eV too low on average and up to 0.7 (37 faces of 16 crystals), and five elements' mean surface energies within 21% of measurement; compounds' are untested."}, "notes": ["The surface stress is rough: in our test on one face of a metal, it went from 0.8 to 1.9 N/m with the mesh and the thickness.", "The cut breaks 11.9 Ru–Ir (2.64 to 2.69 Å), 11.9 Ru–Ru (2.63 to 2.70 Å), 11.9 V–Ru (2.65 to 2.66 Å), 4.0 Ir–Ir (2.64 Å), 4.0 V–Ir (2.66 Å) and 4.0 V–V (2.81 Å) bonds per nm², for the two new faces together.", "The slab's two sides end in the same planes, but their atoms may lie differently, so its energy and stress are their means, and any pair of numbers has one for each.", "The slab is bare and stoichiometric. A learned potential (PET-OMat) chose its cut and starting positions, from which r²SCAN relaxed it, with its middle held. A reconstruction may have been missed, and no other thickness was tried.", "The values leave out spin–orbit coupling."], "structure": {"cell": {"a": 5.068, "b": 5.083, "c": 5.385, "alpha": 106, "beta": 105.36, "gamma": 115.17}, "sites": [["V", "1a", 0, 0, 0], ["V", "1a", 0.4426, 0.9154, 0.3565], ["Ru", "1a", 0.0077, 0.9926, 0.4957], ["Ru", "1a", 0.4317, 0.922, 0.8523], ["Ru", "1a", 0.5052, 0.49, 0.4951], ["Ru", "1a", 0.9278, 0.4142, 0.3383], ["Ir", "1a", 0.5104, 0.5002, 0.0086], ["Ir", "1a", 0.9324, 0.4233, 0.8493]], "relaxed_in": "r²SCAN", "starting_structure": "a calculated one from the Open Quantum Materials Database", "slab": {"atoms": 24, "thickness_A": 12.9, "surface_cell": {"a": 5.38, "b": 5.39, "gamma": 119.3}}}, "values": {"mean_surface_energy_J_per_m2": 2.61, "work_function_eV": [4.84, 4.84], "mean_tensile_surface_stress_averaged_over_directions_N_per_m": 2.9, "outer_atoms_move_out_from_slab_middle_A": [{"Ru": -0.06, "Ir": -0.06, "V": -0.09}, {"V": -0.1, "Ir": -0.05, "Ru": -0.07}]}, "ground_state": {"method": "r²SCAN", "program": "dft", "energy_above_hull_meV_per_atom": 6, "magnetic_order": "none"}, "run_times": {"this_property": ["The learned potential PET-OMat, first guess at the structure, which DFT may not use (8 atoms): 8 s on 4 vCPUs (AMD EPYC).", "The learned potential PET-OMat, screening and relaxations of candidate slabs, 3 runs (at most 112 atoms): from 44 s (1 face) to 2.0 min (13 faces) on 16 vCPUs (AMD EPYC), summing to 3.6 min.", "r²SCAN relaxation in a fixed cell, 3 runs (24 atoms, cell with vacuum): from 55 s (49 k-points, 5 steps) to 1.9 min (56 k-points, 8 steps) on 16 vCPUs (Intel Xeon), summing to 4.6 min.", "r²SCAN single point, 6 runs: from 59 s (8 atoms, 1,694 k-points) to 2.2 min (24 atoms, 121 k-points, cell with vacuum) on 16 vCPUs (Intel Xeon), summing to 10 min.", "Together these used 4.9 vCPU-hours.", "These runs were for 3 cuts of its faces together."]}}